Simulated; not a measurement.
{"formula": "BN", "space_group": "F-43m", "property": "the electronic and static permittivities, Born charges and optical vibrations at Γ", "method": {"name": "the dielectric response, starting from the crystal as relaxed in r²SCAN", "program": "our DFT code", "run_in": "r²SCAN", "as_run": ["Our DFT code calculated the response to a field and the vibrations at Γ by perturbation theory in r²SCAN, for the relaxed crystal."], "by_quantity": ["birefringence: r²SCAN, of the electrons alone, at long wavelengths; in size", "refractive index: r²SCAN, of the electrons alone, at long wavelengths"], "in_general": "Perturbation theory gives the electronic permittivity and, except in most magnets, the Born charges. Where it can't take the ground state's functional, another stands in. Harmonic vibrations give the ions' part. Against measurements, r²SCAN's electronic permittivity was typically 5% off (HSE06's 2%), at worst 31% high or 66% low, and the top frequency 3%. Across 120 crystals, r²SCAN's static permittivity was typically 4% off below 20, and 21% above. Our DFT code gives the electrons' response and force constants. A repeat uses VASP. Our own scripts take slopes where runs give only forces or Berry phases, impose symmetry and sum rules, find the modes, and apply Gonze and Lee's formulas."}, "notes": ["Our DFT code calculated the response to a field and the vibrations at Γ by perturbation theory in r²SCAN, for the relaxed crystal."], "structure": {"cell": {"a": 3.61}, "sites": [["B", "4a", 0, 0, 0], ["N", "4c", 0.25, 0.25, 0.25]], "relaxed_in": "r²SCAN", "starting_structure": "a measured one from the Crystallography Open Database"}, "values": {"electronic_permittivity": 4.45, "static_permittivity": 6.9, "refractive_index": 2.11, "birefringence": 0, "lowest_optical_vibration_at_Γ_in_cm⁻¹": 1044, "highest_vibration_at_Γ_without_the_longitudinal_shift_in_cm⁻¹": 1044, "highest_vibration_at_Γ_with_the_longitudinal_shift_in_cm⁻¹": 1302}, "notes_on_the_results": {"notes": ["Electronic permittivity ε∞, with the ions held: 4.45. Well below the gap and above the vibrations, the mean gives a refractive index of 2.110.", "Born charges in e, as means over directions: B +1.98, N −1.98.", "Static permittivity, with the ions free and the cell held: 6.93. The ions' part comes from the vibration at 1044 cm⁻¹, whose kinetic energy is 56% B and 44% N.", "Optical vibrations at Γ, without the longitudinal shift, in cm⁻¹: 1044* (×3). Those marked * are infrared-active. With the field that a long polar wave brings, the highest frequency in any direction is 1302 cm⁻¹."]}, "run_times": {"this_calculation": ["Our DFT code, r²SCAN DFPT Γ-point phonons, permittivity and Born charges with their ground state (2 atoms, 9×9×9 k-mesh, 10×10×10 k-mesh for the field's response in a reduced basis): 21 s on 4 vCPUs (Intel Xeon)."]}}